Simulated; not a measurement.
{"formula": "Ag3CuF8", "space_group": "C222", "property": "Bader charges", "method": {"name": "r²SCAN+U (U = 3 eV on Cu), with Bader's analysis of the density", "program": "our DFT code", "known_error": "In our tests on over 100 crystals, our DFT code's and VASP's mean charges of an element differed by 0.01 e in the median, and by about 0.3 e at most, in perchlorates, where our DFT code's match a calculation with all the electrons."}, "notes": ["A Bader charge is not an oxidation state: in a salt it's usually smaller, and in an alloy it also counts how the atoms share the space.", "Our own script averages the atoms' charges, and gives any maximum of the density on a bond between two like atoms of a non-metal or metalloid to those atoms.", "The remaining notes are on the crystal's structure and ground state.", "r²SCAN+U can choose the wrong magnetic order, or give one to a crystal that really has none.", "Where Cu is beyond divalent, the gap and the moments can be false: r²SCAN with a U gave both to LaCuO₃, whose films are paramagnetic metals (Wang et al., arXiv:2504.07369, 2025)."], "caution": "The crystal's structure or ground state is in some doubt; see the notes after the results.", "values": {"mean_charges_e": {"Ag": 1.27, "Cu": 1.41, "F": -0.65}, "mean_basin_volumes_Å3": {"Ag": 16.5, "Cu": 9.2, "F": 15.3}}, "structure": {"cell": {"a": 5.58, "b": 11.262, "c": 6.042}, "sites": [["Ag", "2a", 0, 0, 0], ["Ag", "4k", 0.25, 0.25, 0.7475], ["Cu", "2d", 0, 0, 0.5], ["F", "4g", 0, 0.2242, 0], ["F", "4h", 0, 0.2091, 0.5], ["F", "8l", 0.2351, 0.0142, 0.7294]], "relaxed_in": "r²SCAN+U (U = 3 eV on Cu)", "starting_structure": "a calculated one from the Alexandria database"}, "ground_state": {"method": "r²SCAN+U", "program": "our DFT code", "energy_above_hull_meV_per_atom": 83, "magnetic_order": "ferrimagnetic", "kind_of_order_is_decided_in_this_method": false}, "notes_on_the_results": {"notes": ["The basins leave out 5% of the cell, where the density is under 0.001 electrons per bohr³.", "The remaining notes are on the crystal's structure and ground state.", "Another structure of this formula, one built by analogy with a form of CeAg₃F₈, in space group R-3m, lies 54 meV per atom below the crystal.", "The magnetic order is undecided, since the lowest states are too close to rank with confidence.", "The crystal has moments on Ag, which has no U, and in our tests on such compounds the gap in r²SCAN+U was typically a third of HSE06's."]}, "run_times": {"this_property": ["Our DFT code, r²SCAN+U single point with Bader charges (12 atoms, 480 k-points, spin-polarised): 95 s on 16 vCPUs (AMD EPYC)."]}}